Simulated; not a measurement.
{"formula": "Ti6GaC4", "space_group": "Cmcm", "property": "vacancy", "of": {"defect": "Ti vacancy", "site": ["Ti", "4c", 0, 0.1413, 0.25], "charge": 0}, "method": {"name": "r²SCAN supercell, relaxed in a fixed cell", "program": "dft", "known_error": "In 25 pure metals the vacancy's energy was 0.3 eV from the measured one on average and up to 1.1 eV off; no alloy or metallic compound was checked, and of magnetic compounds only two oxides, whose O vacancies were 0.3 and 0.9 eV too high."}, "notes": ["It is in a supercell of 110 atoms that repeats every 9.4 Å.", "In the compound the chemical potential of Ti is at most its element's, and wherever it is lower, the vacancy costs less by as much.", "An element's sites are numbered in the order in which the structure lists them."], "caution": "Some of these results are doubtful; see the notes after them.", "values": {"formation_energy_with_its_atom_put_in_its_element_eV": 3.64, "the_same_with_no_atom_moved_eV": 4.1, "element_as": "ω-Ti (space group P6/mmm, lower in r²SCAN than its usual form)", "change_of_net_moment_muB": null}, "structure": {"cell": {"a": 3.119, "b": 10.347, "c": 16.3}, "sites": [["Ti", "4a", 0, 0, 0], ["Ti", "4c", 0, 0.1413, 0.25], ["Ti", "8f", 0, 0.274, 0.5774], ["Ti", "8f", 0, 0.465, 0.1479], ["Ga", "4c", 0, 0.8398, 0.25], ["C", "8f", 0, 0.091, 0.1217], ["C", "8f", 0, 0.3613, 0.0402]], "relaxed_in": "r²SCAN", "starting_structure": "a calculated one from the Alexandria database"}, "ground_state": {"method": "r²SCAN", "program": "dft", "energy_above_hull_meV_per_atom": 16, "magnetic_order": "none"}, "notes_on_the_results": {"notes": ["Of the sites that DFT relaxed, the cheapest is Ti2.", "Relaxing moves the nearest atoms: 2 C by 0.09 Å outwards; 2 Ga by 0.25 Å inwards.", "A learned potential (PET-OMat) gave DFT its first guesses, and found no other low minimum by pushing the atoms around this vacancy. Four further starting structures for DFT had two opposite C inside the vacancy as a dimer, which published calculations find lowest in rock-salt carbides of Ti, Zr, Hf and V, though not of Nb or Ta (Smirnova et al., arXiv:2310.04841). Those gave no lower form. Also relaxed: Ti1 from its first guess, 3.92 eV higher (its largest move is C's 0.15 Å); Ti1 from a starting structure with a dimer, 6.19 eV higher (its largest move is C's 2.26 Å and its shortest new contact is C–C at 1.50 Å); Ti1 from a starting structure with a dimer, 6.33 eV higher (its largest move is C's 2.35 Å and its shortest new contact is C–C at 1.51 Å); Ti1 from a starting structure with a dimer, 6.43 eV higher. That comparison is only on the relaxation's coarser k-points. Further sites were relaxed only with that potential, which puts Ti4 and Ti3 higher, though it can misrank them.", "It came out with a moment of 0.8 μB, which isn't settled, since r²SCAN gives false moments to some non-magnetic metals."]}, "run_times": {"this_property": ["The learned potential PET-OMat, relaxations of a supercell with a vacancy (109 atoms, 4 defect positions): 59 s on 16 vCPUs (AMD EPYC).", "r²SCAN relaxation in a fixed cell, 8 runs (16 k-points): from 60 s (110 atoms, 4 steps) to 2.8 min (109 atoms, spin-polarised, 5 steps) on 16 vCPUs (AMD EPYC), summing to 12 min.", "r²SCAN single point, 16 runs: from 21 s (22 atoms, 540 k-points) to 8.8 min (109 atoms, 108 k-points, spin-polarised) on 16 vCPUs (AMD EPYC), summing to 34 min.", "r²SCAN single point (22 atoms, 80 k-points): 16 s on 4 vCPUs (AMD EPYC).", "Together these used 13 vCPU-hours.", "Its runs, timed or not, include those on the perfect crystal, but not any shared ones behind its element's energy."]}}